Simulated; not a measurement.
{"series": "β-Hydride elimination from NEt2 in MCl3(NEt2), in the gas", "what_changes": "the central atom, M", "about": "These values are gathered from the members' own records, and the series may have further members that aren't given here. A pair of members is compared in the methods that have both. The methods disagree on it if two put it in opposite orders, each by more than any stated margin, and it's otherwise too close to tell if one is within that margin. Signs are counted likewise. A percentage is null where the mean size is within the margin. Agreement between methods doesn't show that they're right.", "quantities": [{"quantity": "the reaction's enthalpy at 298 K, in kJ/mol", "methods_and_checks": ["Single points, in Gaussian bases, on PBE0-D3(BJ) structures, with shared vibrational and spin–orbit terms. CCSD(T) is in a triple-zeta basis, with MP2's correction to quadruple zeta. A member may never have been made. The check that follows covers only the members that are marked as within it. On 16 measured enthalpies of reductive elimination (of H2, CH4, SiH4 or a halogen, mostly from groups 13 and 14), ωB97M-V is off by a mean of 11 kJ/mol (3.7%), and passes the marks that were set beforehand."], "members": [{"member": "TiCl3(NEt2)", "ωB97M-V": 208.1, "PBE0-D3(BJ)": 227.3, "r²SCAN-D4": 226.1, "ωB97M(2)": 228.3, "CCSD(T)": 227.5}, {"member": "ZrCl3(NEt2)", "ωB97M-V": 212.5, "PBE0-D3(BJ)": 225.4, "r²SCAN-D4": 219.8, "ωB97M(2)": 221.8, "CCSD(T)": 219.9}, {"member": "HfCl3(NEt2)", "ωB97M-V": 207.2, "PBE0-D3(BJ)": 218.5, "r²SCAN-D4": 214.4, "ωB97M(2)": 217.7, "CCSD(T)": 217.1}, {"member": "SiCl3(NEt2)", "ωB97M-V": 151.6, "PBE0-D3(BJ)": 155.7, "r²SCAN-D4": 146.8, "ωB97M(2)": 150.7, "CCSD(T)": 147.9}, {"member": "GeCl3(NEt2)", "ωB97M-V": 96.5, "PBE0-D3(BJ)": 103.1, "r²SCAN-D4": 94.8, "ωB97M(2)": 100.2, "CCSD(T)": 99.4}, {"member": "SnCl3(NEt2)", "ωB97M-V": 83.6, "PBE0-D3(BJ)": 90.2, "r²SCAN-D4": 84.7, "ωB97M(2)": 87.6, "CCSD(T)": 87.2}], "agreement": {"margin": 4.0, "all methods": {"on_each_member's_sign": {"agree": 6, "disagree": 0}, "on_each_pair's_order": {"agree": 12, "disagree": 1, "too_close_to_tell": 2}}, "PBE0-D3(BJ) against ωB97M-V": {"on_each_member's_sign": {"agree": 6, "disagree": 0}, "on_each_pair's_order": {"agree": 13, "disagree": 0, "too_close_to_tell": 2}, "mean_difference": 10.1, "mean_absolute_difference_as_percent_of_the_mean_size": 6.3, "mean_absolute_difference_in_changes_between_members_as_percent_of_their_mean_size": 9.6}, "r²SCAN-D4 against ωB97M-V": {"on_each_member's_sign": {"agree": 6, "disagree": 0}, "on_each_pair's_order": {"agree": 13, "disagree": 1, "too_close_to_tell": 1}, "mean_difference": 4.52, "mean_absolute_difference_as_percent_of_the_mean_size": 4.2, "mean_absolute_difference_in_changes_between_members_as_percent_of_their_mean_size": 14.2}, "ωB97M(2) against ωB97M-V": {"on_each_member's_sign": {"agree": 6, "disagree": 0}, "on_each_pair's_order": {"agree": 13, "disagree": 1, "too_close_to_tell": 1}, "mean_difference": 7.8, "mean_absolute_difference_as_percent_of_the_mean_size": 5.1, "mean_absolute_difference_in_changes_between_members_as_percent_of_their_mean_size": 12.7}, "CCSD(T) against ωB97M-V": {"on_each_member's_sign": {"agree": 6, "disagree": 0}, "on_each_pair's_order": {"agree": 12, "disagree": 1, "too_close_to_tell": 2}, "mean_difference": 6.58, "mean_absolute_difference_as_percent_of_the_mean_size": 4.9, "mean_absolute_difference_in_changes_between_members_as_percent_of_their_mean_size": 13.6}}}, {"quantity": "the saddle point's enthalpy over the separate reactants at 298 K, in kJ/mol", "methods_and_checks": ["Single points, in Gaussian bases, on PBE0-D3(BJ) structures, with shared vibrational and spin–orbit terms. CCSD(T) is in a triple-zeta basis, with MP2's correction to quadruple zeta. A member may never have been made. The check that follows covers only the members that are marked as within it. A check on 9 measured activation energies (of β-hydride elimination from alkyls of B, Al and Ga, and of the decay of SiH4, Si2H6 and GeH4) missed its marks, as only 5 gave a saddle in PBE0. With ωB97M-V added for such saddles, 9 of the same cases give one, and ωB97M-V is off by a mean of 10 kJ/mol (6.3%), and most on Si2H6, whose saddle lies under its products. Its changes between like molecules are 83% off, and too few are clear for a verdict."], "members": [{"member": "TiCl3(NEt2)", "note": "In enthalpy the saddle lies below the separate products, so parting those takes more than this barrier.", "ωB97M-V": 189.3, "PBE0-D3(BJ)": 195.7, "r²SCAN-D4": 192.3, "ωB97M(2)": 201.5, "CCSD(T)": 198.5}, {"member": "ZrCl3(NEt2)", "note": "In enthalpy the saddle lies below the separate products, so parting those takes more than this barrier.", "ωB97M-V": 165.5, "PBE0-D3(BJ)": 169.4, "r²SCAN-D4": 161.4, "ωB97M(2)": 171.9, "CCSD(T)": 170.3}, {"member": "HfCl3(NEt2)", "note": "In enthalpy the saddle lies below the separate products, so parting those takes more than this barrier.", "ωB97M-V": 167.7, "PBE0-D3(BJ)": 169.8, "r²SCAN-D4": 163.6, "ωB97M(2)": 172.2, "CCSD(T)": 174.4}, {"member": "SiCl3(NEt2)", "ωB97M-V": 286.6, "PBE0-D3(BJ)": 274.4, "r²SCAN-D4": 266.1, "ωB97M(2)": 291.7, "CCSD(T)": 292.8}, {"member": "GeCl3(NEt2)", "ωB97M-V": 273.0, "PBE0-D3(BJ)": 262.0, "r²SCAN-D4": 249.9, "ωB97M(2)": 278.8, "CCSD(T)": 280.4}, {"member": "SnCl3(NEt2)", "ωB97M-V": 222.6, "PBE0-D3(BJ)": 213.7, "r²SCAN-D4": 200.8, "ωB97M(2)": 226.1, "CCSD(T)": 226.7}], "agreement": {"margin": 4.0, "all methods": {"on_each_member's_sign": {"agree": 6, "disagree": 0}, "on_each_pair's_order": {"agree": 14, "disagree": 0, "too_close_to_tell": 1}}, "PBE0-D3(BJ) against ωB97M-V": {"on_each_member's_sign": {"agree": 6, "disagree": 0}, "on_each_pair's_order": {"agree": 14, "disagree": 0, "too_close_to_tell": 1}, "mean_difference": -3.28, "mean_absolute_difference_as_percent_of_the_mean_size": 3.4, "mean_absolute_difference_in_changes_between_members_as_percent_of_their_mean_size": 15.6}, "r²SCAN-D4 against ωB97M-V": {"on_each_member's_sign": {"agree": 6, "disagree": 0}, "on_each_pair's_order": {"agree": 14, "disagree": 0, "too_close_to_tell": 1}, "mean_difference": -11.8, "mean_absolute_difference_as_percent_of_the_mean_size": 5.9, "mean_absolute_difference_in_changes_between_members_as_percent_of_their_mean_size": 20.9}, "ωB97M(2) against ωB97M-V": {"on_each_member's_sign": {"agree": 6, "disagree": 0}, "on_each_pair's_order": {"agree": 14, "disagree": 0, "too_close_to_tell": 1}, "mean_difference": 6.25, "mean_absolute_difference_as_percent_of_the_mean_size": 2.9, "mean_absolute_difference_in_changes_between_members_as_percent_of_their_mean_size": 5.2}, "CCSD(T) against ωB97M-V": {"on_each_member's_sign": {"agree": 6, "disagree": 0}, "on_each_pair's_order": {"agree": 14, "disagree": 0, "too_close_to_tell": 1}, "mean_difference": 6.4, "mean_absolute_difference_as_percent_of_the_mean_size": 2.9, "mean_absolute_difference_in_changes_between_members_as_percent_of_their_mean_size": 3.5}}}]}